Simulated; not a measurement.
{"series": "Cr on C's site in different crystals, at a charge of +1, as a scatterer of heat", "what_changes": "the host, in order of its own conductivity", "about": "These values are gathered from the members' own records, and the series may have further members that aren't given here. A pair of members is compared in the methods that have both. The methods disagree on it if two put it in opposite orders, each by more than any stated margin, and it's otherwise too close to tell if one is within that margin. Signs are counted likewise. A percentage is null where the mean size is within the margin. Agreement between methods doesn't show that they're right.", "quantities": [{"quantity": "the thermal resistivity that 1e20 defects per cm³ add at 300 K, in m K/kW", "methods_and_checks": ["Each value is from VASP's force constants in that method, our T-matrix for one defect, and phono3py's Boltzmann equation, with our own sum over the three lowest branches. HSE06 and PBEsol take part of their force constants from r²SCAN, so the three aren't independent. Scattering by free carriers is left out, and for dopants that give them the measured added resistivity is typically four times r²SCAN's. For other impurities r²SCAN's is typically off by a factor of 1.6, either way. Both missed our pass mark of 1.5. Defects nearly always lower the conductivity, so the tally of signs says little here."], "members": [{"member": "4H-SiC", "note": "It's at 2a (0, 0, 0.1874). In r²SCAN the guest has moved 1.3 Å off the site of the C that it replaces, so it isn't a plain substitution, and is more like an interstitial beside a vacancy.", "r²SCAN": 4.62, "HSE06": 4.56, "PBEsol": 5.53}, {"member": "3C-SiC", "note": "In r²SCAN the guest has moved 1.4 Å off the site of the C that it replaces, so it isn't a plain substitution, and is more like an interstitial beside a vacancy.", "r²SCAN": 4.16, "HSE06": 4.22, "PBEsol": 5.81}, {"member": "diamond", "note": "It's rough in r²SCAN, for a reason that its own record gives.", "r²SCAN": 1.78}], "agreement": {"all methods": {"on_each_member's_sign": {"agree": 2, "disagree": 0}, "on_each_pair's_order": {"agree": 0, "disagree": 1}}, "HSE06 against r²SCAN": {"on_each_member's_sign": {"agree": 2, "disagree": 0}, "on_each_pair's_order": {"agree": 1, "disagree": 0}, "mean_difference": 0.0, "mean_absolute_difference_as_percent_of_the_mean_size": 1.4, "mean_absolute_difference_in_changes_between_members_as_percent_of_their_mean_size": 26.1}, "PBEsol against r²SCAN": {"on_each_member's_sign": {"agree": 2, "disagree": 0}, "on_each_pair's_order": {"agree": 0, "disagree": 1}, "mean_difference": 1.28, "mean_absolute_difference_as_percent_of_the_mean_size": 29.2, "mean_absolute_difference_in_changes_between_members_as_percent_of_their_mean_size": 160.9}}}, {"quantity": "the fall in the conductivity, as a mean over directions, at 300 K with 1e20 defects per cm³, in per cent", "methods_and_checks": ["Each value is from VASP's force constants in that method, our T-matrix for one defect, and phono3py's Boltzmann equation, with our own sum over the three lowest branches. HSE06 and PBEsol take part of their force constants from r²SCAN, so the three aren't independent. Scattering by free carriers is left out, and for dopants that give them the measured added resistivity is typically four times r²SCAN's. For other impurities r²SCAN's is typically off by a factor of 1.6, either way. Both missed our pass mark of 1.5. Defects nearly always lower the conductivity, so the tally of signs says little here."], "members": [{"member": "4H-SiC", "note": "It's at 2a (0, 0, 0.1874). In r²SCAN the guest has moved 1.3 Å off the site of the C that it replaces, so it isn't a plain substitution, and is more like an interstitial beside a vacancy.", "r²SCAN": 65.5, "HSE06": 67.4, "PBEsol": 69.6}, {"member": "3C-SiC", "note": "In r²SCAN the guest has moved 1.4 Å off the site of the C that it replaces, so it isn't a plain substitution, and is more like an interstitial beside a vacancy.", "r²SCAN": 66.5, "HSE06": 68.6, "PBEsol": 72.9}, {"member": "diamond", "note": "It's rough in r²SCAN, for a reason that its own record gives.", "r²SCAN": 80.1}], "agreement": {"margin": 1.0, "all methods": {"on_each_member's_sign": {"agree": 2, "disagree": 0}, "on_each_pair's_order": {"agree": 0, "disagree": 0, "too_close_to_tell": 1}}, "HSE06 against r²SCAN": {"on_each_member's_sign": {"agree": 2, "disagree": 0}, "on_each_pair's_order": {"agree": 0, "disagree": 0, "too_close_to_tell": 1}, "mean_difference": 2.0, "mean_absolute_difference_as_percent_of_the_mean_size": 3.0, "mean_absolute_difference_in_changes_between_members_as_percent_of_their_mean_size": null}, "PBEsol against r²SCAN": {"on_each_member's_sign": {"agree": 2, "disagree": 0}, "on_each_pair's_order": {"agree": 0, "disagree": 0, "too_close_to_tell": 1}, "mean_difference": 5.25, "mean_absolute_difference_as_percent_of_the_mean_size": 8.0, "mean_absolute_difference_in_changes_between_members_as_percent_of_their_mean_size": null}}}, {"quantity": "the guest's mean stiffness against being moved alone, as a change in per cent from that of the atom that it replaces", "methods_and_checks": ["Each value is from VASP's force constants in that method, our T-matrix for one defect, and phono3py's Boltzmann equation, with our own sum over the three lowest branches. HSE06 and PBEsol take part of their force constants from r²SCAN, so the three aren't independent. Scattering by free carriers is left out, and for dopants that give them the measured added resistivity is typically four times r²SCAN's. For other impurities r²SCAN's is typically off by a factor of 1.6, either way. Both missed our pass mark of 1.5."], "members": [{"member": "4H-SiC", "note": "It's at 2a (0, 0, 0.1874). In r²SCAN the guest has moved 1.3 Å off the site of the C that it replaces, so it isn't a plain substitution, and is more like an interstitial beside a vacancy.", "r²SCAN": -10.0, "HSE06": -11.0, "PBEsol": -10.0}, {"member": "3C-SiC", "note": "In r²SCAN the guest has moved 1.4 Å off the site of the C that it replaces, so it isn't a plain substitution, and is more like an interstitial beside a vacancy.", "r²SCAN": -10.0, "HSE06": -11.0, "PBEsol": -8.0}, {"member": "diamond", "note": "It's rough in r²SCAN, for a reason that its own record gives.", "r²SCAN": -23.0}], "agreement": {"margin": 2.0, "all methods": {"on_each_member's_sign": {"agree": 2, "disagree": 0}, "on_each_pair's_order": {"agree": 0, "disagree": 0, "too_close_to_tell": 1}}, "HSE06 against r²SCAN": {"on_each_member's_sign": {"agree": 2, "disagree": 0}, "on_each_pair's_order": {"agree": 0, "disagree": 0, "too_close_to_tell": 1}, "mean_difference": -1.0, "mean_absolute_difference_as_percent_of_the_mean_size": 10.0, "mean_absolute_difference_in_changes_between_members_as_percent_of_their_mean_size": null}, "PBEsol against r²SCAN": {"on_each_member's_sign": {"agree": 2, "disagree": 0}, "on_each_pair's_order": {"agree": 0, "disagree": 0, "too_close_to_tell": 1}, "mean_difference": 1.0, "mean_absolute_difference_as_percent_of_the_mean_size": 10.0, "mean_absolute_difference_in_changes_between_members_as_percent_of_their_mean_size": null}}}]}